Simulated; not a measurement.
{"formula": "CsRbCaH4", "space_group": "I4mm", "property": "effective masses", "method": {"name": "r²SCAN without spin–orbit coupling or phonons, as the bare bands' conductivity masses, averaged over each edge's carriers at 300 K", "program": "The DFT code and BoltzTraP2 26.3.1", "known_error": "In our tests against HSE06 with spin–orbit coupling, r²SCAN's mean masses were 8% off for the electrons of 12 semiconductors and 13% off for the holes of nine, which were mostly too light."}, "notes": ["A carrier's mass is the harmonic mean over directions.", "The distance to the next band is the least at one k-point, among the states within 0.1 eV of the edge.", "Values are capped at 50 mₑ. A heavier mass is only rough, and the interpolation's noise can make it far too light.", "Coordinates of k are in the reciprocal axes of the conventional cell.", "The remaining notes are on the crystal's structure and ground state.", "The gap in r²SCAN is typically 20 to 30% too narrow, by our tests."], "values": {"electron_mass_mₑ": 0.79, "electron_masses_by_direction_mₑ": {"in the ab plane": 0.53, "along c": "over 50"}, "electron_density_of_states_mass_mₑ": 3.2, "effective_density_of_conduction_states_at_300_K_per_cm3": 1.5e+20, "conduction_bottom_at": "zone-boundary point k = (0.5, 0, 0.5)", "distance_to_the_next_conduction_band_eV": 0.9, "hole_mass_mₑ": 1.6, "hole_masses_by_direction_mₑ": {"in the ab plane": 1.1, "along c": 7.7}, "hole_density_of_states_mass_mₑ": 4.5, "effective_density_of_valence_states_at_300_K_per_cm3": 2.4e+20, "valence_top_at": "zone-boundary point k = (0.5, 0, 0.5)", "distance_to_the_next_valence_band_eV": 0.19}, "structure": {"cell": {"a": 4.537, "c": 15.194}, "sites": [["Cs", "2a", 0, 0, 0], ["Rb", "2a", 0, 0, 0.2942], ["Ca", "2a", 0, 0, 0.6501], ["H", "2a", 0, 0, 0.4972], ["H", "2a", 0, 0, 0.8004], ["H", "4b", 0, 0.5, 0.1529]], "relaxed_in": "r²SCAN", "starting_structure": "a calculated one from the Alexandria database"}, "ground_state": {"method": "r²SCAN", "program": "dft", "energy_above_hull_meV_per_atom": 6, "magnetic_order": "none"}, "notes_on_the_results": {"notes": ["Electrons, whose edge lies at the zone-boundary point k = (0.5, 0, 0.5): 0.53 mₑ in the ab plane and 58 along c, with a harmonic mean of 0.79. Their density-of-states mass, with all bands and valleys, is 3.23 mₑ. At the edge's own wavevector, the next band lies 1.05 eV higher. Among the states within 0.1 eV of the edge, that vertical distance falls to about 0.90 eV."]}, "run_times": {"this_property": ["r²SCAN single point with band energies, 3 runs (7 atoms, 75 k-points): from 5 s (bands at 1 k-point) to 16 s (bands at 48 k-points) on 4 vCPUs (Intel Xeon), summing to 36 s.", "r²SCAN single point with band energies, 3 runs (7 atoms, 75 k-points): from 6 s (bands at 222 k-points) to 10 s (bands at 320 k-points) on 16 vCPUs (Intel Xeon), summing to 22 s.", "BoltzTraP2, band interpolation and Boltzmann transport (7 atoms, 3 bands, 417 irreducible k-points): 5 s on 4 vCPUs (AMD EPYC).", "Together these used 8.6 vCPU-minutes."]}}